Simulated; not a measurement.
{"formula": "Rh3ZnAl2", "space_group": "P4/mmm", "property": "orbital make-up of the electronic states", "method": {"name": "r²SCAN, with Löwdin's projections of the states", "program": "our DFT code", "known_error": "In our tests on 61 crystals, our DFT code and VASP agreed within 0.05 eV on a centre and 1 point on a share nine times in ten, but another choice of orbitals often changes a share by 10 to 60% of itself, and typically moves a centre by 0.1 eV, or by 0.3 for an early metal's d and 0.7 for a metal's p."}, "notes": ["Our DFT code projects the states on free atoms' orbitals, made orthogonal by Löwdin's method, and our own script averages over energy, so counts and shares are approximate.", "A shell's centre is the mean energy of the middle 80% of its filled states, over all its element's atoms, and its marks are the means around their 10% and 90% points. Its count includes its share of the bonds, so a formally empty shell has one too.", "In our tests against measurement (in arXiv:1505.05245 and arXiv:2007.11150), r²SCAN put the d states of Zn and Cd 1.6 to 3.2 eV too high.", "Energies are from the Fermi level, and states are counted down to −12 eV, or −17 for Zn 3d and Al 3p. A shell may have gaps between its marks, so its centre is a mean and needn't be a level. Weight in a distant band can pull a mark far out, and the centre too.", "Densities of states are of both spins, and are converged to about 5%, except beside narrow peaks and in dips. Those at the Fermi level are averaged over about 0.1 eV, so beside a steep edge they take in its tail.", "The rest of the states lies in shells that aren't named, such as most elements' outer s, or in no orbital, as between the atoms. Most metals' empty p shells aren't projected on, so their neighbours' counts and shares take in part of that weight."], "structure": {"cell": {"a": 2.975, "c": 8.951}, "sites": [["Rh", "1a", 0, 0, 0], ["Rh", "2g", 0, 0, 0.3285], ["Zn", "1d", 0.5, 0.5, 0.5], ["Al", "2h", 0.5, 0.5, 0.1696]], "relaxed_in": "r²SCAN", "starting_structure": "a calculated one from the Open Quantum Materials Database"}, "values": {"filled_shells": {"Rh 4d": {"electrons_per_atom": 8.6, "centre_eV": -2.78, "lower_mark_eV": -5.3, "upper_mark_eV": -1.1}, "Zn 3d": {"electrons_per_atom": 10.0, "centre_eV": -7.06, "lower_mark_eV": -7.4, "upper_mark_eV": -6.0}, "Al 3p": {"electrons_per_atom": 2.1, "centre_eV": -4.29, "lower_mark_eV": -7.6, "upper_mark_eV": -1.3}}, "states_at_the_fermi_level_per_eV_per_atom": 0.21, "mean_states_per_eV_per_atom_in_ranges_from_the_fermi_level": {"−1.5 to 0 eV": 0.64, "−0.3 to 0 eV": 0.23, "0 to 0.3 eV": 0.17, "0 to 1.5 eV": 0.29}, "shares_at_the_fermi_level_percent": {"Rh 4d": 70, "Al 3p": 15, "Zn 3d": 1, "the rest": 14}, "states_at_the_fermi_level_per_eV_per_atom_of_its_element": {"Rh 4d": 0.29, "Zn 3d": 0.012, "Al 3p": 0.093}}, "ground_state": {"method": "r²SCAN", "program": "our DFT code", "energy_above_hull_meV_per_atom": 0, "magnetic_order": "none"}, "notes_on_the_results": {"notes": ["Within 1.5 eV of the Fermi level the density of states, per eV and atom and averaged over about 0.1 eV, is highest (1.40) at −1.40 eV. Within 1.5 eV of the Fermi level it is lowest (0.15) at +0.30 eV."]}, "run_times": {"this_property": ["Our DFT code, r²SCAN single point with density of states (6 atoms, 576 k-points, 3,872-point k-mesh for the density of states): 25 s on 4 vCPUs (AMD EPYC)."]}}